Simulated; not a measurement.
{"formula": "Ca2Rh2GeSi", "space_group": "P4mm", "property": "orbital make-up of the electronic states", "method": {"name": "r²SCAN, with Löwdin's projections of the states", "program": "our DFT code", "known_error": "In our tests on 61 crystals, our DFT code and VASP agreed within 0.05 eV on a centre and 1 point on a share nine times in ten, but another choice of orbitals often changes a share by 10 to 60% of itself, and typically moves a centre by 0.1 eV, or by 0.3 for an early metal's d and 0.7 for a metal's p."}, "notes": ["Our DFT code projects the states on free atoms' orbitals, made orthogonal by Löwdin's method, and our own script averages over energy, so counts and shares are approximate.", "A shell's centre is the mean energy of the middle 80% of its filled states, over all its element's atoms, and its marks are the means around their 10% and 90% points. Its count includes its share of the bonds, so a formally empty shell has one too.", "Energies are from the Fermi level, and states are counted down to −12 eV, or −17 for Ge 4s, Ge 4p and Si 3p. A shell may have gaps between its marks, so its centre is a mean and needn't be a level. Weight in a distant band can pull a mark far out, and the centre too.", "Densities of states are of both spins, and are converged to about 5%, except beside narrow peaks and in dips. Those at the Fermi level are averaged over about 0.1 eV, so beside a steep edge they take in its tail.", "The rest of the states lies in shells that aren't named, such as most elements' outer s, or in no orbital, as between the atoms. Most metals' empty p shells aren't projected on, so their neighbours' counts and shares take in part of that weight.", "The empty d shell of Ca is projected on for the shares, and not for the counts.", "The d shell of Ca is wide enough to take in part of the neighbours' states, so its weight at the Fermi level can be too high."], "structure": {"cell": {"a": 4.146, "c": 6.937}, "sites": [["Ca", "1a", 0, 0, 0], ["Ca", "1b", 0.5, 0.5, 0.3456], ["Rh", "2c", 0.5, 0, 0.6788], ["Ge", "1a", 0, 0, 0.4734], ["Si", "1b", 0.5, 0.5, 0.8546]], "relaxed_in": "r²SCAN", "starting_structure": "a calculated one from the Open Quantum Materials Database"}, "values": {"filled_shells": {"Rh 4d": {"electrons_per_atom": 8.5, "centre_eV": -3.22, "lower_mark_eV": -5.2, "upper_mark_eV": -1.6}, "Ge 4s": {"electrons_per_atom": 1.5, "centre_eV": -9.22, "lower_mark_eV": -10.1, "upper_mark_eV": -4.7}, "Ge 4p": {"electrons_per_atom": 3.4, "centre_eV": -3.17, "lower_mark_eV": -5.1, "upper_mark_eV": -0.7}, "Si 3p": {"electrons_per_atom": 3.2, "centre_eV": -3.35, "lower_mark_eV": -5.2, "upper_mark_eV": -0.8}}, "states_at_the_fermi_level_per_eV_per_atom": 0.46, "mean_states_per_eV_per_atom_in_ranges_from_the_fermi_level": {"−1.5 to 0 eV": 0.35, "−0.3 to 0 eV": 0.46, "0 to 0.3 eV": 0.52, "0 to 1.5 eV": 0.64}, "shares_at_the_fermi_level_percent": {"Ca 3d": 35, "Rh 4d": 25, "Ge 4p": 13, "Si 3p": 12, "Ge 4s": 1, "the rest": 14}, "states_at_the_fermi_level_per_eV_per_atom_of_its_element": {"Ca 3d": 0.49, "Rh 4d": 0.35, "Ge 4s": 0.031, "Ge 4p": 0.35, "Si 3p": 0.32}}, "ground_state": {"method": "r²SCAN", "program": "our DFT code", "energy_above_hull_meV_per_atom": 48, "magnetic_order": "none"}, "notes_on_the_results": {"notes": ["Within 1.5 eV of the Fermi level the density of states, per eV and atom and averaged over about 0.1 eV, is highest (0.93) at +0.65 eV. It stays above half of that from −0.08 to +1.13 eV. Within 1.5 eV of the Fermi level it is lowest (0.24) at −0.85 eV."]}, "run_times": {"this_property": ["Our DFT code, r²SCAN single point with density of states, 2 runs (6 atoms, 405 k-points, 2,560-point k-mesh for the density of states): 50 to 60 s each on 4 vCPUs (AMD EPYC).", "Of these, the runs added for the analysis of the shells (methods run: r²SCAN) used 4.0 vCPU-minutes.", "Of these, the runs added for the analysis of the Fermi level (methods run: r²SCAN) used 3.3 vCPU-minutes.", "A calculation may also rest on runs that weren't added for it."]}}